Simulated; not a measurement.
{"material": "amorphous SnO₂ on Ge", "family": "amorphous insulators on silicon, germanium and other cubic channels", "design": {"channel": "Ge", "host": "Sn", "guest": null, "share": 0.2, "nitrogen": 0}, "what": "band alignment of amorphous SnO₂ and Ge(001), as the mean of 10 stacks", "method": "A stack is periodic, with two abrupt interfaces on Ge(001), and has no native oxide, interlayer, hydrogen or fixed charge. The insulator has just enough extra anions to take the electrons of the faces' cut bonds. The insulator was melted and quenched between the faces by the learned potential PET-MAD, with every mass set to 25 u, under restraints that keep the channel whole, its back bonds free of anions, the anions apart and the film unpolarised. Then r²SCAN relaxed it for up to about eight steps at one k-point, with the channel's inner planes held, and lined up the two sides by the potentials at their atoms. The insulator's edges are medians over 6 cells of the glass alone, which PET-MAD quenched and r²SCAN relaxed. They are from PBE0 with 1/ε∞ of exact exchange, in one snapshot of PET-MAD's zero-point and 300 K vibrations. The channel's edges are HSE06's at r²SCAN's lattice, with the valence edge raised as spin–orbit coupling raises r²SCAN's. The code is our DFT code, but for the channel's lattice and spin–orbit shift and the glass's ε∞, which are VASP's. The optical permittivity is from r²SCAN in VASP.", "check_against_measurements": {"summary": "This method failed its check, against internal photoemission from one group on 12 channels and photoemission from seven groups on silicon. Between channels, a change in the insulator's conduction edge over the channel's valence edge was 0.68 eV off (root mean square), where 0.5 was allowed and predicting no change gives 0.70. A change of insulator was 0.69 eV off for electrons, against 0.64, and 0.87 for holes, against 0.92. Without silica, both were about twice as far off as predicting no change. Against internal photoemission, the conduction edges of insulators other than silica lay 0.5 eV too low on silicon, on average, and 0.5 eV too high on germanium. Barriers for holes were 0.7 eV too high on average, and Al₂O₃'s and HfO₂'s on silicon 0.9 to 2.3 eV too high. Nine of the alloy channels weren't compared, SiGe among them. The channel's gap, which the barrier for electrons subtracts, is unchecked, as are the density, the permittivity and the bonds.", "properties": {}}, "caveats": ["The potential feels no long-range field, and it sets where the ions near the interface end up, and so the interface's dipole. Melting eight pairs again in r²SCAN moved their mean barriers by up to 0.7 eV, and the standard errors leave that out.", "A stack has a gap if r²SCAN gives it over 0.3 eV at its one k-point. The others are averaged in, and the mean is unsound if they are the majority.", "By our own rule, a cell is partly crystallised if its cations' strongest Bragg peak is over half a perfect crystal's. Glassy ones have 0.15 to 0.4 of it, and some lie between.", "The hybrid's gaps of these glasses can miss those of real films by about 2 eV either way. Silica's is 9.9 eV against a measured 8.9 (Afanas'ev and Stesmans, 2000)."], "percent_of_stacks_with_a_gap": 40.0, "channel_gap_ev": 0.618, "values": {"electron_barrier_ev": null, "hole_barrier_ev": null, "insulator_gap_ev": 2.889, "density_g_cm3": 6.07, "optical_permittivity": 4.115}, "standard_errors_of_sampling": {"electron_barrier_ev": 0.066, "hole_barrier_ev": 0.075, "insulator_gap_ev": 0.05, "density_g_cm3": 0.059, "optical_permittivity": 0.047}, "standard_deviation_between_stacks_ev": 0.184, "with_the_glass_edges_from": {"r2scan": {"electron_barrier_ev": null, "hole_barrier_ev": null}, "hse06": {"electron_barrier_ev": null, "hole_barrier_ev": null}, "dielectric_dependent_pbe0_at_rest": {"electron_barrier_ev": null, "hole_barrier_ev": null}}, "partly_crystallised_but_counted_with_the_rest": {"stacks": "0 of 10", "cells_of_the_glass": "0 of 6"}, "definitions": "The barrier for holes is the channel's valence edge less the insulator's, and that for electrons is the insulator's conduction edge less the channel's. By our own rule, the glass's valence edge passes over one filled level for every 20 anions, which in oxides usually puts it 0.2 to 0.7 eV under the highest, and with nitrogen can put it further. Its conduction edge passes over up to as many empty levels that are spread over fewer than ten atoms.", "notes_on_the_results": {"why_null": "Most of this design's stacks have no gap, so charge can cross their interfaces and pin the line-up. The mean barriers are left null, as are those of each stack with no gap."}, "run_times": ["r²SCAN and HSE06 on the channel's crystal in our DFT code (8 atoms): 44 s on 16 vCPUs (Intel Xeon).", "melt, quench and vibrations of the glass with PET-MAD, 6 runs (111 atoms): 838 to 2,584 s each on 4 vCPUs (AMD EPYC, Intel Xeon).", "r²SCAN relaxation of the glass in our DFT code, 6 runs (111 atoms): 96 to 337 s each on 16 vCPUs (AMD EPYC).", "levels of the glass in our DFT code, once with HSE06 and twice with dielectric-dependent PBE0, 6 runs (111 atoms): 281 to 1,157 s each on 16 vCPUs (AMD EPYC, Intel Xeon).", "melt and quench of the insulator on the channel with PET-MAD, 10 runs (239 atoms): 594 to 1,712 s each on 16 vCPUs (AMD EPYC, Intel Xeon).", "r²SCAN relaxation of the stack in our DFT code, 10 runs (239 atoms): 266 to 668 s each on 16 vCPUs (AMD EPYC, Intel Xeon)."]}